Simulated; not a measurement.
{"formula": "KNp(AsO4)2", "space_group": "C2/m", "property": "magnetic ground state among collinear orders", "method": {"name": "r²SCAN", "program": "dft", "known_error": "On compounds of Ce, Yb and the actinides in our tests, it told rightly whether a magnet has a net moment or is an antiferromagnet in 29 of 41, and gave moments to 30 of 43 that have no magnetic order."}, "notes": ["The moments are spins alone, and a site's is that within a sphere whose radius is about 0.4 of its atom's shortest bond.", "A label such as O3 counts that element's sites, in the structure's order.", "The values with spin–orbit coupling rest on a further run, with no atom moved and the spins started along c. All the others leave it out. A small change in an actinide's spin doesn't show that the coupling matters little.", "A partly filled 5f shell has several states in r²SCAN, and a calculation can end in one that is up to 0.1 eV per atom above the lowest, with another gap and another ranking of the magnetic orders. An order of the 5f electrons can distort a crystal far more here than it really does: in our tests it strained a cubic one by 3.5%.", "The moments on neptunium are the spins alone, without the orbital moment, which opposes the spin and is usually as large or larger. The real moments on neptunium, and their order, may be quite different, or they may vanish.", "r²SCAN puts the filled 5f levels of neptunium too high and the empty ones too low, so the real gap may be much wider than r²SCAN's, as it was by 1.5 to 2 eV in our tests of three dioxides.", "With spin–orbit coupling a gap in r²SCAN is usually too narrow, so it needn't be nearer the real one than the gap without."], "caution": "Some of these results are doubtful; see the notes after them.", "values": {"magnetic_order": "ferromagnetic", "kind_of_order_is_decided_in_this_method": false, "net_moment_μB_per_formula_unit": 2.0, "magnetisation_T": 0.11, "site_moments_μB": {"Np": 1.8, "O3": -0.03}, "with_spin_orbit": {"sizes_of_spin_moments_μB": {"Np": 1.67}, "net_spin_moment_μB_per_formula_unit": 1.87}, "without_it_on_the_same_k_points": {"sizes_of_spin_moments_μB": {"Np": 1.8}, "net_spin_moment_μB_per_formula_unit": 2.0}, "list_of_orders_from_another_structure_or_filling": [{"order": "parallel spins", "energy_meV_per_magnetic_atom": 0}, {"order": "spins opposed in none of the Np–Np pairs at 5.59 Å, none at 5.65 Å and all at 7.62 Å", "energy_meV_per_magnetic_atom": 0.1}, {"order": "spins opposed in all of the Np–Np pairs at 5.59 Å, half at 5.65 Å and all at 7.62 Å", "energy_meV_per_magnetic_atom": 2.7}, {"order": "spins opposed in all of the Np–Np pairs at 5.59 Å, half at 5.65 Å and none at 7.62 Å", "energy_meV_per_magnetic_atom": 2.7}]}, "structure": {"cell": {"a": 9.816, "b": 5.593, "c": 7.619, "beta": 91.45}, "sites": [["K", "2a", 0, 0, 0], ["Np", "2c", 0, 0, 0.5], ["As", "4i", 0.3253, 0, 0.2409], ["O", "4i", 0.1621, 0, 0.309], ["O", "4i", 0.3401, 0, 0.0291], ["O", "8j", 0.0977, 0.2579, 0.6583]], "relaxed_in": "r²SCAN", "starting_structure": "a calculated one from the Alexandria database"}, "ground_state": {"method": "r²SCAN", "program": "dft", "energy_above_hull_meV_per_atom": 42}, "notes_on_the_results": {"notes": ["By their coarse meshes of k-points, the list's energies can be several meV off.", "The runs in the list of orders had another structure, spin state or filling of the orbitals than the ground state, so their energies don't measure the coupling of its spins.", "The crystal's relaxation began in space group P-3m1 with 12 atoms in the primitive cell, and didn't keep that symmetry.", "The magnetic order is undecided, since the lowest states are too close to rank with confidence. One of them has opposed spins and no net moment, and the values are for another.", "This is the lowest state found from 12 collinear starts. The list's distances and energies, per Np, are from rougher runs with fewer k-points, on one structure close to the final one. With the two compared states relaxed and with the full k-points, the best other state lies within 0.1 meV per Np of it. In the rougher runs, an opposed order at +2.7 meV per Np has a gap in r²SCAN that is 0.15 eV wider than parallel spins'. The list leaves out further states, from +6.7 up.", "The starting structure's symmetry leaves electrons in a partly filled degenerate level, so strains that split it were tried too, and led to this state.", "Parallel spins gain 201 meV per Np on leaving the crystal's symmetry, under which the electrons share a degenerate level's orbitals equally. That comes from filling some of those orbitals rather than others, together with the distortion, and mostly from the filling if the atoms hardly move.", "Spin–orbit coupling, which the search of orders leaves out, splits an f shell's levels by itself, so the real crystal may gain nothing by distorting."]}}